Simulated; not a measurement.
{"formula": "TiCuGeSi", "space_group": "P4/nmm", "property": "orbital make-up of the electronic states", "method": {"name": "r²SCAN, with Löwdin's projections of the states", "program": "our DFT code", "known_error": "In our tests on 61 crystals, our DFT code and VASP agreed within 0.05 eV on a centre and 1 point on a share nine times in ten, but another choice of orbitals often changes a share by 10 to 60% of itself, and typically moves a centre by 0.1 eV, or by 0.3 for an early metal's d and 0.7 for a metal's p."}, "notes": ["Our DFT code projects the states on free atoms' orbitals, made orthogonal by Löwdin's method, and our own script averages over energy, so counts and shares are approximate.", "A shell's centre is the mean energy of the middle 80% of its filled states, over all its element's atoms, and its marks are the means around their 10% and 90% points. Its count includes its share of the bonds, so a formally empty shell has one too.", "Energies are from the Fermi level, and states are counted down to −12 eV, or −17 for Ti 3d, Ge 4s, Ge 4p and Si 3p. A shell may have gaps between its marks, so its centre is a mean and needn't be a level. Weight in a distant band can pull a mark far out, and the centre too.", "Densities of states are of both spins, and are converged to about 5%, except beside narrow peaks and in dips. Those at the Fermi level are averaged over about 0.1 eV, so beside a steep edge they take in its tail.", "The rest of the states lies in shells that aren't named, such as most elements' outer s, or in no orbital, as between the atoms. Most metals' empty p shells aren't projected on, so their neighbours' counts and shares take in part of that weight."], "structure": {"origin_choice": 2, "cell": {"a": 3.606, "c": 8.729}, "sites": [["Ti", "2c", 0.25, 0.25, 0.2738], ["Cu", "2a", 0.75, 0.25, 0], ["Ge", "2c", 0.25, 0.25, 0.808], ["Si", "2b", 0.75, 0.25, 0.5]], "relaxed_in": "r²SCAN", "starting_structure": "a calculated one from the Open Quantum Materials Database"}, "values": {"filled_shells": {"Ti 3d": {"electrons_per_atom": 3.1, "centre_eV": -1.82, "lower_mark_eV": -5.8, "upper_mark_eV": -0.2}, "Cu 3d": {"electrons_per_atom": 9.7, "centre_eV": -3.41, "lower_mark_eV": -4.7, "upper_mark_eV": -2.1}, "Ge 4s": {"electrons_per_atom": 1.5, "centre_eV": -8.94, "lower_mark_eV": -10.9, "upper_mark_eV": -3.4}, "Ge 4p": {"electrons_per_atom": 3.1, "centre_eV": -3.42, "lower_mark_eV": -6.6, "upper_mark_eV": -0.7}, "Si 3p": {"electrons_per_atom": 2.8, "centre_eV": -3.91, "lower_mark_eV": -9.2, "upper_mark_eV": -1.1}}, "states_at_the_fermi_level_per_eV_per_atom": 0.48, "mean_states_per_eV_per_atom_in_ranges_from_the_fermi_level": {"−1.5 to 0 eV": 0.57, "−0.3 to 0 eV": 0.58, "0 to 0.3 eV": 0.32, "0 to 1.5 eV": 0.28}, "shares_at_the_fermi_level_percent": {"Ti 3d": 57, "Ge 4p": 15, "Si 3p": 10, "Cu 3d": 8, "Ge 4s": 1, "the rest": 9}, "states_at_the_fermi_level_per_eV_per_atom_of_its_element": {"Ti 3d": 1.1, "Cu 3d": 0.15, "Ge 4s": 0.012, "Ge 4p": 0.29, "Si 3p": 0.2}}, "ground_state": {"method": "r²SCAN", "program": "our DFT code", "energy_above_hull_meV_per_atom": 41, "magnetic_order": "none"}, "notes_on_the_results": {"notes": ["Within 1.5 eV of the Fermi level the density of states, per eV and atom and averaged over about 0.1 eV, is highest (0.66) at the lower end of that range. Within 1.5 eV of the Fermi level it is lowest (0.19) at +0.50 eV."]}, "run_times": {"this_property": ["Our DFT code, r²SCAN single point with density of states (8 atoms, 400 k-points, 2,592-point k-mesh for the density of states): 54 s on 4 vCPUs (AMD EPYC)."]}}